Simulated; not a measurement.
{"formula": "TaFeRuGa", "space_group": "F-43m", "property": "band gap", "method": {"name": "HSE06, without phonons or spin–orbit coupling, but for the values that name the coupling", "program": "dft", "known_error": "In our tests on eight compounds of Cr, Fe, Co or Ni without moments, HSE06's gap was always wider than the measured one, by 0.5 to 2.3 eV, about as much as it lay above plain r²SCAN's."}, "notes": ["In our tests on eight semiconductors of Ru or Ir, HSE06's gaps were 0.3 eV wider than measured on average, and r²SCAN's were the nearer in six.", "The change that spin–orbit coupling makes to the gap is from HSE06 made self-consistent with it.", "The remaining notes are on the crystal's structure and ground state.", "r²SCAN puts the magnetic metals Cr, Fe and Co too low in energy beside many of their compounds, so one that has been made can seem unstable, most of all where that element is among its competing phases."], "values": {"band_gap_eV": 1.12, "gap_type": "indirect", "valence_top_at": "Γ", "conduction_bottom_at": "X", "least_direct_gap_eV": 1.45, "least_direct_gap_at": "Γ", "band_gap_with_spin_orbit_eV": 1.03, "least_direct_gap_with_spin_orbit_eV": 1.37}, "structure": {"cell": {"a": 6.025}, "sites": [["Ta", "4a", 0, 0, 0], ["Fe", "4c", 0.25, 0.25, 0.25], ["Ru", "4d", 0.75, 0.75, 0.75], ["Ga", "4b", 0.5, 0.5, 0.5]], "relaxed_in": "r²SCAN", "starting_structure": "a calculated one from the Open Quantum Materials Database"}, "ground_state": {"method": "r²SCAN", "program": "dft", "energy_above_hull_meV_per_atom": 66, "band_gap_eV": 0.28, "band_gap_with_spin_orbit_eV": 0.23, "magnetic_order": "none"}, "notes_on_the_results": {"notes": ["The coupling changes the ground state's gap, and its direct gaps on average, by so little that the bands are taken not to be inverted by it."]}, "run_times": {"this_property": ["HSE06 single point with band energies (4 atoms, 7×7×7 k-mesh, bands at 2 k-points): 20 s on 16 vCPUs (AMD EPYC).", "HSE06+SOC single point with band energies (4 atoms, 7×7×7 k-mesh, bands at 2 k-points): 1.9 min on 16 vCPUs (AMD EPYC).", "Together these used 36 vCPU-minutes."]}}